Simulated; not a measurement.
{"formula": "PuZrF7", "space_group": "P2_1", "property": "relaxed structure and formation energy", "method": {"name": "r²SCAN", "program": "dft", "known_error": "On compounds of Pa to Cm in our tests, with or without rVV10, it missed over 50 measured formation enthalpies by 0.07 to 0.08 eV per atom and 147 volumes by 2.2% on average."}, "notes": ["A learned potential took the relaxation's first steps, and DFT finished it. No distortion of lower symmetry was looked for, except any that an order of spins or orbitals brings, so the crystal may be unstable against one.", "The values with spin–orbit coupling rest on a further run, with no atom moved and the spins started along c. All the others leave it out. With Pa to Cm we haven't tested the coupling's effect on the formation energy against measurement, and it can differ much between functionals and between programs.", "The hull is built from a list of measured and predicted phases of these elements, in the same method. Most of those were relaxed by a learned potential and then loosely by DFT, which in a few left the potential's cell as it was.", "In our tests the cohesive energies of 22 transition metals missed by 0.4 eV per atom on average, and a compound carries its elements' errors in proportion.", "In our tests the cohesive energies of Th to Cm missed by up to 1 eV per atom.", "The density takes Pu's mass number as 244.", "A label such as F1 counts that element's sites, in the structure's order.", "Our list of phases has no other structure of this formula, so none was compared.", "A partly filled 5f shell has several states in r²SCAN, and a calculation can end in one that is up to 0.1 eV per atom above the lowest, with another gap and another ranking of the magnetic orders.", "The moments on plutonium are the spins alone, without the orbital moment, which opposes the spin and is usually as large or larger. The real moments on plutonium, and their order, may be quite different, or they may vanish. With five 5f electrons plutonium's real moment is about 1 μB at most, and with six it is zero, so a larger spin here doesn't mean a larger real moment.", "Plutonium has no stable isotope, so this crystal is radioactive.", "With spin–orbit coupling a gap in r²SCAN is usually too narrow, so it needn't be nearer the real one than the gap without.", "r²SCAN can choose the wrong magnetic order, or give one to a crystal that really has none."], "caution": "Some of these results are doubtful; see the notes after them.", "structure": {"cell": {"a": 6.241, "b": 5.849, "c": 8.498, "beta": 101.99}, "sites": [["Pu", "2a", 0.1653, 0, 0.182], ["Zr", "2a", 0.303, 0.0103, 0.7183], ["F", "2a", 0.0654, 0.6827, 0.0218], ["F", "2a", 0.0516, 0.7938, 0.7105], ["F", "2a", 0.1053, 0.2835, 0.7181], ["F", "2a", 0.2517, 1.0043, 0.4785], ["F", "2a", 0.3564, 0.0174, 0.962], ["F", "2a", 0.4507, 0.7368, 0.2791], ["F", "2a", 0.4697, 0.2591, 0.2594]], "relaxed_in": "r²SCAN", "before_relaxation": {"source": "a guess, made by putting other elements into another crystal's structure, and relaxing or resizing it with learned potentials", "space_group": "P2_1", "cell": {"a": 6.26, "b": 5.871, "c": 8.459, "beta": 102.42}, "sites": [["Pu", "2a", 0.1594, 0, 0.1904], ["Zr", "2a", 0.3106, 0.005, 0.7243], ["F", "2a", 0.0421, 0.6977, 0.0207], ["F", "2a", 0.0677, 0.7754, 0.7085], ["F", "2a", 0.1021, 0.2708, 0.7062], ["F", "2a", 0.2678, 0.9976, 0.4817], ["F", "2a", 0.3594, 0.0092, 0.9671], ["F", "2a", 0.4462, 0.7341, 0.2652], ["F", "2a", 0.4576, 0.2602, 0.2579]]}}, "values": {"formation_energy_eV_per_atom": -4.063, "energy_above_hull_meV_per_atom": 48, "cohesive_energy_eV_per_atom": 5.74, "band_gap_eV": 1.01, "gap_is_direct": true, "least_direct_gap_eV": 1.01, "density_g_per_cm3": 5.13, "volume_Å3_per_atom": 16.86, "magnetic_order": "ferromagnetic", "kind_of_order_is_decided_in_this_method": false, "net_moment_μB_per_formula_unit": 5.0, "formation_energy_with_spin_orbit_eV_per_atom": -4.048, "band_gap_with_spin_orbit_eV": 0.85, "dimensions_of_bonding": 3, "is_polar": true, "nearest_neighbours_Å": {"Zr–F": 2.0, "Pu–F": 2.28}, "neighbours": {"Pu": "8 F at 2.28 to 2.48 Å", "Zr": "6 F at 2.00 to 2.03 Å [ZrF₆ octahedron, angles 87 to 94°]", "F1": "2 Pu at 2.28 and 2.31 Å (151° apart)", "F2, F3, F4, F5, F6 and F7": "1 Zr at 2.00 to 2.03 Å and 1 Pu at 2.37 to 2.48 Å"}, "lowest_mixture_of_other_formulas": [{"formula": "ZrF4", "space_group": "P2_1/c", "share_of_atoms": 0.556, "formation_energy_eV_per_atom": -4.045, "structure_is_from": "the Materials Project"}, {"formula": "PuF3", "space_group": "P6_3cm", "share_of_atoms": 0.444, "formation_energy_eV_per_atom": -4.194, "structure_is_by_analogy": true}], "energy_above_that_mixture_meV_per_atom": 48}, "notes_on_the_results": {"notes": ["Through its 8 F, Pu shares corners with 2 Pu and 6 Zr. Through its 6 F, Zr shares corners with 6 Pu.", "The formation energy is relative to distorted δ-Pu (not its usual form, antiferromagnetic in r²SCAN, unlike the real metal), ω-Zr (lower in r²SCAN than its usual form) and F₂ molecules.", "The magnetic order is undecided, since the lowest states are too close to rank with confidence.", "The band gap is direct, at Γ. Both edges of the gap belong to the majority spin. r²SCAN puts the filled 5f levels of plutonium too high and the empty ones too low, so the real gap may be much wider than r²SCAN's, as it was by 1.5 to 2 eV in our tests of three dioxides."]}, "run_times": {"relaxation_and_ground_state": ["The learned potential PET-OMat, first guess at the structure, which DFT may not use (18 atoms): 10 s on 4 vCPUs (AMD EPYC).", "r²SCAN single point, 4 runs (18 atoms, spin-polarised): from 5.5 min (36 k-points, light settings) to 8.0 min (32 k-points, light settings) on 4 vCPUs (Intel Xeon), summing to 26 min.", "r²SCAN single point, 15 runs (spin-polarised): from 43 s (18 atoms, 36 k-points, light settings) to 12 min (36 atoms, 72 k-points) on 16 vCPUs, summing to 52 min.", "r²SCAN relaxation, with its SCF unconverged (18 atoms, 60 k-points, spin-polarised): 2.2 min on 16 vCPUs (Intel Xeon).", "r²SCAN relaxation (18 atoms, 60 k-points, spin-polarised, 10 steps): 19 min on 16 vCPUs (Intel Xeon).", "r²SCAN single point, with its SCF unconverged, 2 runs (18 atoms, 36 k-points, spin-polarised, light settings): 8.1 to 9.5 min each on 4 vCPUs (Intel Xeon).", "r²SCAN single point with band energies, 3 runs (18 atoms, spin-polarised): from 2.1 min (24 k-points, bands at 14 k-points) to 7.0 min (144 k-points, bands at 92 k-points) on 16 vCPUs (Intel Xeon), summing to 15 min.", "r²SCAN+SOC single point with band energies, 2 runs (18 atoms, 24 k-points): 6.7 min (bands at 14 k-points) and 12 min (with a search for the band edges over many further k-points) on 16 vCPUs (Intel Xeon).", "Together these used 31 vCPU-hours."]}}